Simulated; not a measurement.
{"formula": "NbIr", "space_group": "P4/mmm", "property": "the elastic constants, and the bulk, shear and Young's moduli, in a hybrid", "method": {"name": "small strains in a hybrid, starting from the crystal as relaxed in r²SCANh", "program": "dft", "run_in": "r²SCANh", "as_run": ["The DFT code strained the relaxed crystal in r²SCANh. Its stresses are corrected for a coarse k-mesh by runs of r²SCAN. r²SCAN has next to no gap there, so that correction is rough. With unscreened exchange a metal's shear constants may be further off."], "in_general": "The crystal is strained slightly along each independent direction, in the hybrid that relaxed it and its own magnetic order. Each cell's atoms are relaxed on a coarse k-mesh, and r²SCAN's change of stress on a fine one corrects for that, except in a magnetic or correlated insulator, or where a strain nearly closes r²SCAN's gap. The moduli are Hill's means at 0 K. The DFT code relaxes the crystal and each strained cell's atoms, and gives the stresses. Our own scripts combine them and fit the constants.", "caveats": ["Those differ slightly, which adds to the error of any difference between the runs, and can by itself fail a check."]}, "caution": "Some of these results are doubtful; see the notes after them.", "structure": {"cell": {"a": 2.852, "c": 3.865}, "sites": [["Nb", "1a", 0, 0, 0], ["Ir", "1d", 0.5, 0.5, 0.5]], "relaxed_in": "r²SCANh", "starting_structure": "a measured one from the Crystallography Open Database"}, "values": {"bulk_modulus_in_GPa": 286, "shear_modulus_in_GPa": 111, "Young's_modulus_in_GPa": 294}, "notes_on_the_results": {"notes": ["The DFT code strained the relaxed crystal in r²SCANh. Its stresses are corrected for a coarse k-mesh by runs of r²SCAN. r²SCAN has next to no gap there, so that correction is rough. With unscreened exchange a metal's shear constants may be further off.", "Elastic constants in GPa (atoms relaxed under strains of about 2%, x along a and y in the plane of a and b): C₁₁ = 472, C₁₂ = 168, C₁₃ = 199, C₃₃ = 504, C₄₄ = 135, C₆₆ = 46.2.", "A polycrystal, by Hill's mean: bulk modulus 286 GPa, shear modulus 111 GPa, Young's modulus 294 GPa, Poisson's ratio 0.33.", "With 1,944 k-points on the coarse mesh in place of 1,372, the bulk and shear moduli are 287 and 114 GPa, and single strains' stiffnesses move by up to 8%.", "Held at the hybrid's lattice and not its own, and with its atoms relaxed, r²SCAN gives a bulk modulus of 286 GPa and a shear modulus of 113 GPa."], "on_the_method": {"caveats": ["With 1,944 k-points on the coarse mesh in place of 1,372, the bulk and shear moduli are 287 and 114 GPa, and single strains' stiffnesses move by up to 8%."]}}, "run_times": {"this_calculation": ["r²SCAN relaxation in a fixed cell for the elastic constants, 5 runs (2 atoms, 17,661 k-points, 1 step): 7 to 31 s each on 16 vCPUs, summing to 86 s.", "r²SCANh relaxation in a fixed cell for the elastic constants, 4 runs (2 atoms, 1,372 k-points, 1 step): 60 s to 2.2 min each on 16 vCPUs (AMD EPYC), summing to 6.3 min.", "r²SCAN single point for the elastic constants, 8 runs (2 atoms): from 8 s (1,372 k-points) to 18 s (1,944 k-points) on 4 vCPUs (Intel Xeon), summing to 1.7 min.", "r²SCAN single point for the elastic constants, 2 runs (2 atoms, 17,661 k-points): 10 to 16 s each on 16 vCPUs (AMD EPYC).", "r²SCAN single point for the elastic constants, 2 runs (2 atoms, 17,661 k-points): 51 to 52 s each on 4 vCPUs (Intel Xeon).", "r²SCANh single point for the elastic constants, 4 runs (2 atoms, 1,944 k-points): 72 s to 2.2 min each on 16 vCPUs (AMD EPYC), summing to 6.4 min.", "Together these used 4.1 vCPU-hours."]}}